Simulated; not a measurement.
{"material": "amorphous B₅₀N₅₀ at 2.735 g/cm³", "nominal_atomic_percent": {"B": 50.0, "N": 50.0}, "how_its_cells_were_made": "Learned potentials (NEPs) cooled 6 melts of about 100 atoms (starting temperature 5200 to 5500 K) at 12 to 180 K/ps, at the stated density. Of several coolings of each, the amorphous one of lowest energy was annealed by the learned potential PET-MAD. The amorphous ones were 3 from NEP89. VASP, in r²SCAN+rVV10 without spin, then relaxed each glass's atoms at 0 K. Springs hindered gas molecules from forming while it was hot. The density is an input. So fast a quench leaves far more dangling bonds than a real film has, and the composition may really crystallise or unmix.", "cell": "Number 1 of 3. One cell's values scatter about the glass's.", "atoms_in_the_cell": {"B": 50, "N": 50}, "structure": {"method": "A learned potential's quench, last relaxed in r²SCAN+rVV10 by our DFT code.", "cubic_cell_side_angstrom": 9.099, "positions_angstrom": {"B": [[6.09, 0.31, 0.59], [3.65, 1.93, 7.39], [8.3, 5.32, 1.81], [2.7, 8.91, 1.93], [5.31, 3.39, 4.69], [4.69, 3.53, 0.01], [8.38, 1.23, 2.76], [2.93, 7.59, 4.28], [1.55, 4.02, 6.47], [0.53, 2.35, 4.89], [4.04, 3.23, 2.46], [7.94, 0.23, 8.31], [1.69, 2.03, 2.61], [0.61, 8.19, 5.65], [6.32, 6.59, 2.95], [1.52, 0.72, 8.19], [9.0, 3.26, 1.41], [6.47, 8.85, 7.17], [2.76, 1.88, 0.52], [8.47, 5.62, 5.12], [6.2, 5.55, 5.6], [5.92, 2.85, 7.06], [8.12, 6.99, 6.89], [5.08, 0.96, 5.58], [6.67, 2.45, 1.2], [4.79, 7.52, 1.57], [6.39, 4.3, 3.24], [2.41, 4.04, 1.4], [3.61, 5.83, 2.92], [6.99, 4.36, 8.85], [3.44, 8.02, 8.69], [1.2, 0.21, 4.19], [6.68, 7.17, 8.95], [0.17, 8.66, 0.83], [2.79, 9.0, 6.28], [1.13, 5.89, 3.46], [3.84, 4.81, 6.01], [3.59, 0.86, 3.67], [1.14, 7.67, 7.94], [2.88, 3.01, 4.68], [1.1, 6.23, 0.9], [0.48, 4.49, 8.68], [4.23, 7.04, 6.5], [5.85, 1.52, 3.05], [8.29, 3.34, 6.83], [5.04, 5.96, 8.47], [6.32, 8.85, 4.31], [8.33, 8.08, 3.25], [2.88, 5.05, 8.25], [7.24, 1.96, 5.05]], "N": [[6.09, 3.53, 0.56], [5.98, 7.97, 0.79], [1.64, 3.11, 5.35], [0.2, 8.19, 4.27], [5.89, 1.25, 1.57], [7.19, 1.16, 3.81], [2.51, 6.4, 3.59], [1.24, 3.26, 1.85], [3.79, 1.01, 6.32], [7.44, 7.88, 7.82], [0.42, 7.3, 6.78], [4.85, 6.67, 2.69], [0.45, 5.98, 2.17], [3.64, 2.9, 0.98], [4.7, 2.79, 7.77], [7.05, 5.37, 2.48], [3.05, 2.22, 3.41], [3.97, 3.76, 5.1], [4.89, 5.82, 6.06], [7.07, 3.61, 7.46], [6.93, 7.71, 3.55], [8.62, 8.9, 2.05], [2.65, 4.87, 6.85], [2.14, 1.01, 1.51], [5.92, 2.26, 5.66], [2.31, 8.56, 7.84], [3.51, 8.07, 1.04], [4.34, 7.23, 7.92], [3.36, 7.76, 5.62], [4.18, 4.96, 8.8], [3.4, 4.55, 2.39], [2.63, 8.84, 3.48], [1.77, 5.03, 0.17], [0.42, 5.29, 4.5], [0.4, 3.98, 7.36], [6.07, 8.91, 5.84], [0.15, 0.58, 8.73], [5.44, 3.05, 3.16], [8.44, 4.45, 0.51], [4.97, 0.63, 3.94], [0.74, 7.39, 0.23], [2.42, 1.84, 8.23], [8.41, 2.48, 5.63], [6.46, 5.81, 8.69], [0.62, 1.53, 3.59], [7.49, 6.15, 5.95], [6.29, 4.51, 4.63], [1.45, 0.24, 5.7], [8.02, 2.36, 1.79], [6.59, 0.76, 8.29]]}}, "density": {"method": "It's an input.", "g_per_cm3": 2.73}, "pressure": {"method": "The static pressure at that density, in r²SCAN+rVV10 by our DFT code.", "known_error": "It was within 1.5 GPa of VASP's in 19 films. It depends on the quench, and isn't a prediction of a deposited film's stress.", "gpa": 6.2}, "thermal_conductivity": {"method": "Calculated by the harmonic theory of Allen and Feldman, in r²SCAN+rVV10 without spin, by our plane-wave PAW DFT code. That relaxed the cell's atoms again at its volume, to 0.003 eV/Å, and found its force constants by perturbation theory, at 500 eV and the k-point (¼, ¼, ¼). They were interpolated to 4×4×4 wavevectors, with the long-ranged forces of the Born charges. A mode's diffusivity sums its couplings to the others by the heat flux, and we gave that sum's delta function a Gaussian's standard deviation of 2.5 meV, which is four spacings of the lower half of the modes. The modes have Bose–Einstein statistics, and the structure is frozen at every temperature. Anharmonicity, the long free paths of sound waves, any electrons' heat and a film's interfaces are left out.", "known_error": "It failed its check, and can read far too low. For 17 films of silicon nitride, silicon and carbon at room temperature, it gave a median 0.7 of the measured value, and 0.4 to 1.0 for eight in ten. It told them apart no better than one constant does. Hydrogenated silicon came out at a third of the measured value, and a bulk diamond-like carbon at under a tenth. Three carbon films read 0.8 to 1.5 at room temperature, and 0.4 to 0.9 at 100 K.", "cautions": ["Some of these results are doubtful; see the notes after them."], "at_300_k_w_per_m_k": 1.91, "along_x_y_and_z_at_300_k_w_per_m_k": [2.27, 1.54, 1.91], "by_temperature_w_per_m_k": {"100 K": 0.463, "150 K": 0.848, "200 K": 1.24, "250 K": 1.6, "300 K": 1.91, "400 K": 2.38, "500 K": 2.7, "600 K": 2.93}, "notes_on_the_results": {"cautions": ["In this cell, halving or doubling the Gaussian changes the value at 100 K by 27%."]}}, "dielectric_response": {"method": "Perturbation theory in r²SCAN+rVV10 by our DFT code, on a shifted 2×2×2 mesh, with the ions' part from the harmonic modes at Γ. One soft mode can dominate that part in a cell.", "known_error": "These weren't checked against measurements, and defect levels in a quenched cell's gap can inflate them. In 16 cells the electronic constant was a median 7% above that of a method in VASP, and the static one 11%.", "electronic_dielectric_constant": 4.59, "static_dielectric_constant": 7.55, "mean_born_charges_e": {"B": 2.21, "N": -2.21}}, "notes_on_the_results": {"remarks": ["3 of the 6 melts ended with crystallites or stacked layers, and are left out."]}, "run_times": ["r²SCAN+rVV10 relaxation, perturbation theory with a field and Allen–Feldman sums in our DFT code (100 atoms): 320 s on 16 vCPUs (AMD EPYC)."]}